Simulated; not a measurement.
{"subject": "A step of wet etching: the Si–F bond of SiH₃–F, attacked in water by OH⁻, with 3 further water molecules", "context": "The molecule can be a dissolved product of etching. The etchant is met in TMAH, KOH and ammonia baths. Clusters and etchants are crossed systematically, so this needn't be a workable etch, and one step's rate isn't a film's etch rate.", "cluster_smiles": "[SiH3:1][F:2]", "etchant_smiles": "[OH-:3]", "numbered_atoms": "1 is the centre, 2 leaves it, and 3 or an atom like it attacks. Protons on N, O, S and halogens are free to move, so the names are of the starting forms.", "total_charge": -1, "method": {"search": "A learned potential (OrbMol-v2), with a correction for the solvent that we fitted to DFT, searched at random for the complexes, intermediates and saddles, with protons passing directly or by way of the other molecules. It kept only paths on which the named etchant breaks the named bond, though a water may bind the centre too, and which leave the cluster's other bonds whole. So an attack by another of the molecules, on another bond or on a capping group may be faster. Most of that search ran on a quicker network that we taught to copy the potential, which then refined the lowest. All structures are closed shells, so no path by way of radicals, or of the solid's own electrons and holes, was searched.", "structures_and_vibrations": "B3LYP-D4 in PySCF, in a C-PCM continuum of water with SMD's radii (but at least 2 Å for metals), then converged the lowest candidates, followed each saddle downhill to both its ends by relaxations in short steps, and gave the vibrations, by differences of its forces. Its basis is def2-SVP on H to F, and def2-TZVP on heavier atoms without the main groups' f functions, with diffuse functions on N, chalcogens and halogens. Every structure, vibration and energy here is from DFT or beyond. ", "energies": "Final energies are single points by PySCF, in the def2-TZVPD basis with density fitting, in SMD's continuum of water at 25 °C, with SMD18's radii for Br and I and at least 2 Å for each metal. Elements past Kr have def2's scalar-relativistic core potentials, and there is no other relativity, no spin–orbit coupling and no counterpoise correction. The second continuum is C-PCM, with 1.2 times the van der Waals radii (1.32 Å for H, and at least 2.4 Å for metals) and no surface tensions. The values in a vacuum are on the same structures. There most ions with two or more negative charges don't bind their last electrons, which only the basis holds in. CCSD(T) is a composite estimate of its basis limit in a vacuum, with ωB97M-V's solvation energy added: Hartree–Fock in quadruple zeta, MP2's correlation extrapolated from triple and quadruple zeta (both by PySCF), and Psi4's DLPNO-CCSD(T) less its local MP2 in triple zeta, with its normal cut-offs, but for a tight one on pairs and looser ones on triples. The bases are jun-cc-pV(n+d)Z for H, B to F and Al to Cl, cc-pwCVnZ for the d block, and aug-cc-pwCVnZ less its highest diffuse shell for the heavier p block, with core potentials from Cu on. The d block's outer cores and the heavier p block's d shells are correlated, and other cores are frozen. On 14 small reactions of ours, the local approximation was 0.014 eV (0.6% of their mean size) from canonical CCSD(T) on average, and at most 0.04 eV (3%), and bound every complex a little too weakly.", "charges_and_bond_orders": "Charges, Wiberg's bond orders (both in intrinsic atomic orbitals) and frontier levels are ωB97M-V's in SMD. Atoms are numbered by their lines in that point's own structure, and angles are in degrees.", "free_energies": "A free energy adds to each method's energy the zero-point and thermal terms of a rigid rotor and harmonic oscillator, with Grimme's free-rotor entropy for soft modes, at 1 mol/L. Each state is the lowest arrangement that was found for it, with no symmetry number or entropy of conformers, so values are for one bond. Changes of conformer and of hydrogen bonds, the moves of protons away from an intermediate's centre or within the reactants' and products' complexes, and a metal's uptake of water are all taken to be fast.", "barriers_and_rates": "The barrier is the largest rise in free energy along the path, from the separate reactants, their complex, or any intermediate that is reached before that rise's top. B3LYP-D4, with estimated thermal terms, judges which minima off the path are so reached. But where such a minimum seemed deep enough to raise the barrier, and its way in lay within about 30 kJ/mol of that top, ωB97M-V at 25 °C settles it for all methods. Every method's barrier is along the path that is lowest by ωB97M-V, which needn't be its own lowest. Rates are Eyring's, with no tunnelling or recrossing. The continuum is that of pure water at 25 °C at every temperature, which is a rough stand-in for a hot or concentrated bath, and its own entropy is counted in the energy. Bringing molecules together costs a gas's entropy here, so a barrier from the separate reactants probably grows too fast with temperature, by roughly 15 kJ/mol in 100 K, and these rates give no reliable activation energy."}, "known_errors": "These calculations missed their check against measurements, in every method. On 31 measured rates of molecules in water, ωB97M-V's barriers are 13 kJ/mol (17%) off on average, which is over a hundredfold in rate. It orders 49 of 53 clearly different pairs of molecules' rates rightly, but its differences are about as far off as the measured ones are large. Against 19 etch rates of Si, Ge and their compounds, each taken as one site's barrier, it's 27 kJ/mol (30%) off, and orders only 16 of 21 clear pairs rightly, so it doesn't predict selectivities. Its 22 activation energies are 30 kJ/mol (51%) too low on average. No molecule tested an oxidation, fluoride's attack on Si, or any bond of Si or Ge but Si–O, and nothing tested HfO₂, ZrO₂, a low-k film or any III–V compound but AlN. Water's own path also runs in such a bath, so a barrier above water's doesn't mean that this etchant slows the step. In our own tests, three new searches in place of the one, with an earlier and less thorough way of following them up, moved 102 barriers by 4 kJ/mol (6%) on average, 13 of them by over 10, and by at most 26. Converging and vibrating the structures again in a triple-zeta basis on every atom moved 21 smaller cases' barriers by 1.2 kJ/mol (1.4%) on average, and by at most 4. The forces leave out the grid's response. Adding it, on a finer grid, moved 34 structures' free energies by 0.3 kJ/mol on average (0.4% of a typical barrier), and by at most 3.", "separate_reactants": {"about": "The zero of every level is the cluster alone at 1 mol/L, and the etchant together with its waters at 1 mol/L, each in the continuum.", "cluster": {"centre": "Si2", "centre's_charge": 1.12, "centre's_neighbours": [{"atoms": "Si2–F1", "group": "F, which leaves", "length_ang": 1.632, "bond_order": 0.61, "charge": -0.6, "hydrogen_bonds_accepted": 0}, {"atoms": "Si2–H3", "group": "H", "length_ang": 1.477, "bond_order": 0.92, "charge": -0.17, "angle_from_the_leaving_atom": 107}, {"atoms": "Si2–H4", "group": "H", "length_ang": 1.477, "bond_order": 0.92, "charge": -0.17, "angle_from_the_leaving_atom": 107}, {"atoms": "Si2–H5", "group": "H", "length_ang": 1.477, "bond_order": 0.92, "charge": -0.17, "angle_from_the_leaving_atom": 107}], "highest_filled_eV": -11.943, "lowest_empty_eV": 1.063}, "etchant_with_its_waters": {"molecules": "OH⁻ + 3 H₂O", "highest_filled_eV": -9.85}}, "mechanism": "associative: the centre takes a new group, and the bond breaks afterwards", "lowest_path_found": [{"point": "the reactants' complex", "molecules": "SiH₃F + OH⁻ + 3 H₂O", "free_energy_at_25_C_kJ_per_mol": {"ωB97M-V": 30.9, "PBE0-D3(BJ)": 31.4, "r²SCAN-D4": 29.4, "LC-ωPBE-D3(BJ)": 33.1, "CCSD(T)": 32.0, "ωB97M-V in C-PCM": 34.8}, "energy_without_thermal_terms_by_ωB97M-V_kJ_per_mol": -14.0, "centre": "Si1", "centre's_charge": 1.09, "centre's_neighbours": [{"atoms": "Si1–F2", "group": "F, which leaves", "length_ang": 1.637, "bond_order": 0.6, "charge": -0.59, "hydrogen_bonds_accepted": 1}, {"atoms": "Si1–H7", "group": "H", "length_ang": 1.479, "bond_order": 0.92, "charge": -0.17, "angle_from_the_leaving_atom": 106}, {"atoms": "Si1–H8", "group": "H", "length_ang": 1.474, "bond_order": 0.92, "charge": -0.17, "angle_from_the_leaving_atom": 108}, {"atoms": "Si1–H9", "group": "H", "length_ang": 1.476, "bond_order": 0.92, "charge": -0.17, "angle_from_the_leaving_atom": 107}]}, {"point": "held point 1", "what": "No lower saddle was found for this part, in which Si1–O3 forms and H10 moves from O3 to O6. In its place this is the structure relaxed with Si1–O3 held apart, from which DFT falls to the bonded side when it's let go.", "force_left_on_that_bond_eV_per_ang": 0.12, "free_energy_at_25_C_kJ_per_mol": {"ωB97M-V": 29.5, "PBE0-D3(BJ)": 29.6, "r²SCAN-D4": 28.7, "LC-ωPBE-D3(BJ)": 30.6, "CCSD(T)": 31.1, "ωB97M-V in C-PCM": 33.0}, "energy_without_thermal_terms_by_ωB97M-V_kJ_per_mol": -16.7, "note": "By ωB97M-V, with the thermal terms, it lies under a neighbouring minimum, and so is no barrier from that side.", "centre": "Si1", "centre's_charge": 1.09, "centre's_neighbours": [{"atoms": "Si1–F2", "group": "F, which leaves", "length_ang": 1.637, "bond_order": 0.6, "charge": -0.6, "hydrogen_bonds_accepted": 0}, {"atoms": "Si1–O3", "group": "OH₂", "length_ang": 3.366, "bond_order": 0.04, "charge": -0.88, "hydrogen_bonds_accepted": 0, "angle_from_the_leaving_atom": 180}, {"atoms": "Si1–H7", "group": "H", "length_ang": 1.476, "bond_order": 0.92, "charge": -0.17, "angle_from_the_leaving_atom": 106}, {"atoms": "Si1–H8", "group": "H", "length_ang": 1.475, "bond_order": 0.92, "charge": -0.17, "angle_from_the_leaving_atom": 106}, {"atoms": "Si1–H9", "group": "H", "length_ang": 1.477, "bond_order": 0.92, "charge": -0.17, "angle_from_the_leaving_atom": 106}]}, {"point": "intermediate 1", "what": "an adduct", "molecules": "SiH₄OF⁻ + 3 H₂O", "free_energy_at_25_C_kJ_per_mol": {"ωB97M-V": -22.4, "PBE0-D3(BJ)": -19.3, "r²SCAN-D4": -19.1, "LC-ωPBE-D3(BJ)": -19.8, "CCSD(T)": -18.4, "ωB97M-V in C-PCM": -30.0}, "energy_without_thermal_terms_by_ωB97M-V_kJ_per_mol": -88.1, "centre": "Si1", "centre's_charge": 1.07, "centre's_neighbours": [{"atoms": "Si1–F2", "group": "F, which leaves", "length_ang": 1.78, "bond_order": 0.41, "charge": -0.71, "hydrogen_bonds_accepted": 0}, {"atoms": "Si1–O3", "group": "OH", "length_ang": 1.85, "bond_order": 0.47, "charge": -0.87, "hydrogen_bonds_accepted": 2, "angle_from_the_leaving_atom": 177}, {"atoms": "Si1–H7", "group": "H", "length_ang": 1.492, "bond_order": 0.89, "charge": -0.23, "angle_from_the_leaving_atom": 90}, {"atoms": "Si1–H8", "group": "H", "length_ang": 1.492, "bond_order": 0.89, "charge": -0.23, "angle_from_the_leaving_atom": 90}, {"atoms": "Si1–H9", "group": "H", "length_ang": 1.489, "bond_order": 0.89, "charge": -0.23, "angle_from_the_leaving_atom": 90}]}, {"point": "saddle 1", "what": "Between the two ends of its descents, Si1–F2 breaks.", "unstable_mode_per_cm": "93i", "that_mode_mostly_changes": ["Si1–F2"], "free_energy_at_25_C_kJ_per_mol": {"ωB97M-V": -11.7, "PBE0-D3(BJ)": -5.4, "r²SCAN-D4": -11.9, "LC-ωPBE-D3(BJ)": -5.4, "CCSD(T)": -4.2, "ωB97M-V in C-PCM": -14.6}, "energy_without_thermal_terms_by_ωB97M-V_kJ_per_mol": -80.3, "centre": "Si1", "centre's_charge": 1.04, "centre's_neighbours": [{"atoms": "Si1–F2", "group": "F, which leaves", "length_ang": 2.222, "bond_order": 0.18, "charge": -0.67, "hydrogen_bonds_accepted": 2}, {"atoms": "Si1–O3", "group": "OH", "length_ang": 1.669, "bond_order": 0.74, "charge": -0.93, "hydrogen_bonds_accepted": 0, "angle_from_the_leaving_atom": 85}, {"atoms": "Si1–H7", "group": "H", "length_ang": 1.485, "bond_order": 0.88, "charge": -0.21, "angle_from_the_leaving_atom": 78}, {"atoms": "Si1–H8", "group": "H", "length_ang": 1.513, "bond_order": 0.84, "charge": -0.26, "angle_from_the_leaving_atom": 179}, {"atoms": "Si1–H9", "group": "H", "length_ang": 1.484, "bond_order": 0.88, "charge": -0.21, "angle_from_the_leaving_atom": 78}]}, {"point": "the products' complex", "molecules": "SiH₄O + F⁻ + 3 H₂O", "free_energy_at_25_C_kJ_per_mol": {"ωB97M-V": -32.4, "PBE0-D3(BJ)": -33.2, "r²SCAN-D4": -34.7, "LC-ωPBE-D3(BJ)": -32.2, "CCSD(T)": -29.1, "ωB97M-V in C-PCM": -33.5}, "energy_without_thermal_terms_by_ωB97M-V_kJ_per_mol": -93.5, "centre": "Si1", "centre's_charge": 1.03, "centre's_neighbours": [{"atoms": "Si1–F2", "group": "F, which leaves", "length_ang": 3.566, "bond_order": 0, "charge": -0.69, "hydrogen_bonds_accepted": 3}, {"atoms": "Si1–O3", "group": "OH", "length_ang": 1.645, "bond_order": 0.79, "charge": -0.96, "hydrogen_bonds_accepted": 0}, {"atoms": "Si1–H7", "group": "H", "length_ang": 1.488, "bond_order": 0.9, "charge": -0.2}, {"atoms": "Si1–H8", "group": "H", "length_ang": 1.483, "bond_order": 0.92, "charge": -0.17}, {"atoms": "Si1–H9", "group": "H", "length_ang": 1.487, "bond_order": 0.9, "charge": -0.2}]}], "barrier": {"at_25_C_kJ_per_mol": {"ωB97M-V": 30.9, "PBE0-D3(BJ)": 31.4, "r²SCAN-D4": 29.4, "LC-ωPBE-D3(BJ)": 33.1, "CCSD(T)": 32.0, "ωB97M-V in C-PCM": 34.8}, "range_over_the_methods_kJ_per_mol": 5.4, "that_range_as_percent_of_ωB97M-V's_barrier": 17, "by_ωB97M-V_it_runs": "from the separate reactants to the reactants' complex", "its_parts_by_ωB97M-V_kJ_per_mol": {"energy_in_a_vacuum": -23.4, "the_continuum": 9.3, "zero_point_energy": 5.3, "thermal_enthalpy": 3.3, "minus_T_times_entropy": 36.3}, "the_same_rise_by_the_structures'_B3LYP-D4_kJ_per_mol": 32.4}, "rates": [{"celsius": 25, "barrier_by_ωB97M-V_kJ_per_mol": 30.9, "log10_of_the_rate_per_second_with_1_mol_per_L_of_etchant": {"ωB97M-V": 7.4, "PBE0-D3(BJ)": 7.3, "r²SCAN-D4": 7.6, "LC-ωPBE-D3(BJ)": 7.0, "CCSD(T)": 7.2, "ωB97M-V in C-PCM": 6.7}}, {"celsius": 80, "barrier_by_ωB97M-V_kJ_per_mol": 38.2, "log10_of_the_rate_per_second_with_1_mol_per_L_of_etchant": {"ωB97M-V": 7.2, "PBE0-D3(BJ)": 7.2, "r²SCAN-D4": 7.5, "LC-ωPBE-D3(BJ)": 6.9, "CCSD(T)": 7.1, "ωB97M-V in C-PCM": 6.7}}], "net_reaction": {"about": "That bond's reaction with the neutral reagent, between separate molecules in the continuum with no explicit water, each at 1 mol/L but for water, which is pure. Against eight measured equilibria, ωB97M-V's net reactions are 28 kJ/mol (109%) too favourable for the four in which HF replaces a borate's OH, and 6 (47%) off on average for the rest. Against the NBS tables (Wagman et al., J. Phys. Chem. Ref. Data 11, Suppl. 2, 1982), ωB97M-V in SMD hydrates a lone HF 14 kJ/mol (43%) too weakly, and a water 4 kJ/mol (16%) too strongly, which by itself makes the side with HF too high.", "smiles": "F[SiH3] + O >> F + O[SiH3]", "free_energy_at_25_C_kJ_per_mol": {"ωB97M-V": 32.3, "PBE0-D3(BJ)": 30.3, "r²SCAN-D4": 33.2, "LC-ωPBE-D3(BJ)": 31.3, "CCSD(T)": 32.7, "ωB97M-V in C-PCM": 29.6}, "energy_without_thermal_terms_by_ωB97M-V_kJ_per_mol": 41.3}, "other_saddles_or_held_points": {"about": "These are the structures' own B3LYP-D4 energies, with no thermal terms, above the reactants' complex. None is on the paths above.", "list": [{"between": ["intermediate 1", "an adduct"], "is_a_saddle": true, "energy_kJ_per_mol": -17.8, "changing_bonds_ang": ["O–H 1.18", "O–H 1.54", "O–H 1.26", "O–H 1.03"]}, {"between": ["the reactants' complex", "an adduct"], "is_a_saddle": false, "energy_kJ_per_mol": -0.7, "changing_bonds_ang": ["Si–O 3.37"]}]}, "starts_in_the_search": 9115, "doubts": ["Some of these results are doubtful; see the notes after them."], "series": ["Si–F, with H or SiH₃ on the centre, in which what changes is the number of SiH₃ groups on the centre", "SiH₃–F with each etchant"], "structures_ang": {"the separate cluster": ["F 0.421 0.826 1.262", "Si -0.018 -0.035 -0.053", "H 1.134 -0.027 -0.979", "H -0.341 -1.401 0.409", "H -1.196 0.637 -0.639"], "the reactants' complex": ["Si 0.681 0.947 2.070", "F -0.857 0.394 2.162", "O -0.920 1.686 -0.874", "O 2.141 -1.055 -1.766", "O -1.563 -1.963 0.416", "O -0.442 -0.767 -1.623", "H 1.316 0.591 3.357", "H 1.338 0.266 0.940", "H 0.616 2.411 1.892", "H -1.674 1.631 -0.270", "H 1.130 -0.932 -1.731", "H 2.503 -0.164 -1.655", "H -1.487 -1.297 1.117", "H -1.142 -1.518 -0.394", "H -0.758 0.728 -1.177", "H -0.882 -0.960 -2.463"], "held point 1": ["Si 0.467 1.065 1.910", "F 1.209 0.720 3.327", "O -1.047 1.765 -1.014", "O 1.914 -0.927 -1.796", "O -1.081 -2.304 0.635", "O -0.671 -0.774 -1.433", "H -0.912 0.551 2.025", "H 1.242 0.381 0.858", "H 0.507 2.535 1.770", "H -0.902 0.773 -1.202", "H 0.906 -0.875 -1.667", "H 2.282 -0.564 -0.978", "H -1.573 -1.760 1.267", "H -0.949 -1.704 -0.177", "H -0.233 2.195 -1.314", "H -1.158 -1.075 -2.213"], "intermediate 1": ["Si -1.810 -0.437 -0.894", "F -3.438 0.125 -1.343", "O -0.100 -0.935 -0.392", "O 0.506 -0.594 2.201", "O 1.780 0.800 -1.221", "O 2.250 1.494 1.471", "H -1.489 -0.644 -2.337", "H -2.413 -1.570 -0.132", "H -1.546 0.870 -0.231", "H 0.133 -1.833 -0.671", "H 0.239 -0.755 1.252", "H -0.307 -0.311 2.647", "H 1.317 1.477 -1.737", "H 1.071 0.145 -0.961", "H 2.154 1.359 0.503", "H 1.652 0.810 1.845"], "saddle 1": ["Si 0.238 -0.934 1.887", "F -0.374 0.856 0.721", "O 0.585 -1.598 0.396", "O 1.437 1.812 -0.868", "O 0.283 -0.379 -2.226", "O -2.171 0.456 -1.102", "H -1.187 -0.796 2.281", "H 0.647 -2.136 2.709", "H 1.156 0.100 2.426", "H 0.430 -1.070 -0.413", "H 2.309 1.602 -0.502", "H 0.784 1.490 -0.185", "H 0.793 0.407 -1.932", "H -0.647 -0.135 -2.025", "H -1.550 0.611 -0.336", "H -2.732 -0.285 -0.829"], "the products' complex": ["Si 0.314 -0.827 2.002", "F -0.202 -1.214 -1.505", "O 0.268 -1.998 0.848", "O 1.713 0.553 -1.575", "O -0.150 2.430 -0.584", "O -2.129 0.447 -0.941", "H -0.974 -0.088 2.093", "H 0.577 -1.501 3.297", "H 1.392 0.165 1.744", "H 0.079 -1.715 -0.105", "H 2.349 0.284 -0.895", "H 1.014 -0.159 -1.570", "H -0.922 1.825 -0.654", "H 0.592 1.869 -0.900", "H -1.430 -0.229 -1.165", "H -2.492 0.158 -0.090"]}, "notes_on_the_results": {"doubts": ["The highest point of the climb is the reactants' complex, and no saddle, so the barrier is only a rough one."]}, "run_times": ["search by a learned potential (OrbMol-v2) plus a model of solvation, 2 runs (11 to 16 atoms): 298 to 1,418 s each on 16 vCPUs (AMD EPYC, Intel Xeon).", "convergence of saddles, with the descents to their ends, by B3LYP-D4 in C-PCM water, in PySCF, 4 runs (16 atoms): 254 to 335 s each on 4 vCPUs (AMD EPYC, Intel Xeon).", "relaxation of the lowest candidates by B3LYP-D4 in C-PCM water, in PySCF, 8 runs (2 to 16 atoms): 12 to 241 s each on 4 vCPUs (AMD EPYC, Intel Xeon).", "vibrations by B3LYP-D4 in C-PCM water, in PySCF, 5 runs (16 atoms): 107 to 175 s each on 16 vCPUs (AMD EPYC, Intel Xeon).", "def2-TZVPD single points in PySCF, in four functionals in SMD water, and in ωB97M-V also in C-PCM and a vacuum, 12 runs (2 to 16 atoms): 11 to 431 s each on 4 vCPUs (AMD EPYC, Intel Xeon).", "search by a learned potential (OrbMol-v2) plus a model of solvation, 4 runs (2 to 6 atoms): 10 to 18 s each on 4 vCPUs (AMD EPYC).", "vibrations by B3LYP-D4 in C-PCM water, in PySCF, 5 runs (2 to 11 atoms): 7 to 101 s each on 4 vCPUs (AMD EPYC)."]}